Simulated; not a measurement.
{"formula": "Sr4Al3Ge", "space_group": "Pmm2", "property": "magnetic ground state among collinear orders", "method": {"name": "r²SCAN", "program": "dft", "known_error": "On metals with no moment on V to Ni or in an f shell in our tests, it told rightly whether a magnet has a net moment or is an antiferromagnet in 4 of 7, gave moments to 7 of 18 that have no magnetic order, and made weak magnets' moments several times too large. Its competing phases and elements may have used any of our builds. Put on one zero, their energies agreed within 0.13 meV per atom in nine of ten, but about one magnetic run in fifty ended in another state."}, "notes": ["The moments are spins alone, and a site's is that within a sphere whose radius is about 0.4 of its atom's shortest bond.", "A label such as Sr2 counts that element's sites, in the structure's order."], "caution": "Some of these results are doubtful; see the notes after them.", "values": {"magnetic_order": "ferromagnetic", "kind_of_order_is_decided_in_this_method": false, "net_moment_μB_per_formula_unit": 0.52, "magnetisation_T": 0.023, "site_moments_μB": {"Sr2": 0.03, "Sr4": 0.03}, "spin_polarisation_at_fermi_level_percent": -7, "list_of_orders": [{"order": "parallel spins", "energy_meV_per_magnetic_atom": 0}, {"order": "no moments", "energy_meV_per_magnetic_atom": 3.3}]}, "structure": {"cell": {"a": 4.436, "b": 4.83, "c": 12.078}, "sites": [["Sr", "1a", 0, 0, 0], ["Sr", "1b", 0, 0.5, 0.4967], ["Sr", "1c", 0.5, 0, 0.2766], ["Sr", "1d", 0.5, 0.5, 0.788], ["Al", "1a", 0, 0, 0.7001], ["Al", "1b", 0, 0.5, 0.1962], ["Al", "1c", 0.5, 0, 0.5838], ["Ge", "1d", 0.5, 0.5, 0.0724]], "relaxed_in": "r²SCAN", "starting_structure": "a calculated one from the Alexandria database"}, "ground_state": {"method": "r²SCAN", "program": "dft", "energy_above_hull_meV_per_atom": 64}, "notes_on_the_results": {"notes": ["By their coarse meshes of k-points, the list's energies can be several meV off.", "The polarisation is averaged over about 0.1 eV, and is negative since it favours the minority spin.", "The magnetic order is undecided, since no order with opposed spins was tried. The values are for parallel spins. DFT often gives a metal weak moments that the real one lacks, so this one's may not be real.", "This is the lowest state found from two collinear starts. The list's distances and energies, per magnetic atom, are from rougher runs with fewer k-points, on the structure relaxed from parallel spins. With the full k-points, and relaxed only where that promised a gain, the best other state lies 0.7 meV per magnetic atom higher. Most of the moment lies outside the spheres of the atoms that count as magnetic, so these energies aren't couplings between those atoms' spins. The atoms that count as magnetic here are half of the Sr and 2/3 of the Al."]}}